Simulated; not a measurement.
{"formula": "CaSnIrO6", "space_group": "P-31c", "property": "Bader charges", "method": {"name": "r²SCAN, with Bader's analysis of the density", "program": "our DFT code", "known_error": "In our tests on over 100 crystals, our DFT code's and VASP's mean charges of an element differed by 0.01 e in the median, and by about 0.3 e at most, in perchlorates, where our DFT code's match a calculation with all the electrons."}, "notes": ["A Bader charge is not an oxidation state: in a salt it's usually smaller, and in an alloy it also counts how the atoms share the space.", "Our own script averages the atoms' charges, and gives any maximum of the density on a bond between two like atoms of a non-metal or metalloid to those atoms.", "The values leave out spin–orbit coupling.", "The remaining notes are on the crystal's structure and ground state.", "The magnetic orders were compared without spin–orbit coupling, which is strong on Ir, and can change which is lowest.", "r²SCAN can choose the wrong magnetic order, or give one to a crystal that really has none."], "caution": "The crystal's structure or ground state is in some doubt; see the notes after the results.", "values": {"mean_charges_e": {"Ca": 1.67, "Sn": 2.54, "Ir": 2.29, "O": -1.08}, "mean_basin_volumes_Å3": {"Ca": 12.4, "Sn": 10.2, "Ir": 10.6, "O": 14.4}}, "structure": {"cell": {"a": 5.291, "c": 9.866}, "sites": [["Ca", "2b", 0, 0, 0], ["Sn", "2c", "1/3", "2/3", 0.25], ["Ir", "2d", "2/3", "1/3", 0.25], ["O", "12i", 0.0196, 0.3752, 0.6412]], "relaxed_in": "r²SCAN", "starting_structure": "a calculated one from the Alexandria database"}, "ground_state": {"method": "r²SCAN", "program": "our DFT code", "energy_above_hull_meV_per_atom": 42, "magnetic_order": "antiferromagnetic", "kind_of_order_is_decided_in_this_method": false}, "notes_on_the_results": {"notes": ["The remaining notes are on the crystal's structure and ground state.", "The magnetic order is undecided, since the states that were compared may fill their orbitals differently.", "Without a U, the gap in r²SCAN of a compound with moments on an open d shell can be several times too narrow."]}, "run_times": {"this_property": ["Our DFT code, r²SCAN single point with Bader charges (36 atoms, 90 k-points, spin-polarised): 45 s on 16 vCPUs (AMD EPYC)."]}}